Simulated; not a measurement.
{"formula": "La2PI2", "space_group": "P-3m1", "property": "Bader charges", "method": {"name": "r²SCAN+rVV10, with Bader's analysis of the density", "program": "our DFT code", "known_error": "In our tests on over 100 crystals, our DFT code's and VASP's mean charges of an element differed by 0.01 e in the median, and by about 0.3 e at most, in perchlorates, where our DFT code's match a calculation with all the electrons."}, "notes": ["A Bader charge is not an oxidation state: in a salt it's usually smaller, and in an alloy it also counts how the atoms share the space.", "Our own script averages the atoms' charges, and gives any maximum of the density on a bond between two like atoms of a non-metal or metalloid to those atoms.", "Electrons between the atoms, as in an electride, count as an atom's unless the density has a maximum there.", "The values leave out spin–orbit coupling."], "structure": {"cell": {"a": 4.321, "c": 10.914}, "sites": [["La", "2d", "1/3", "2/3", 0.1479], ["P", "1a", 0, 0, 0], ["I", "2d", "1/3", "2/3", 0.6569]], "relaxed_in": "r²SCAN+rVV10", "starting_structure": "a calculated one from the Materials Project"}, "values": {"mean_charges_e": {"La": 1.64, "P": -1.9, "I": -0.69}, "mean_basin_volumes_Å3": {"La": 23.4, "P": 33.0, "I": 48.0}}, "ground_state": {"method": "r²SCAN+rVV10", "program": "our DFT code", "energy_above_hull_meV_per_atom": 0, "magnetic_order": "none"}, "run_times": {"this_property": ["Our DFT code, r²SCAN+rVV10 single point with Bader charges (5 atoms, 576 k-points): 15 s on 4 vCPUs (AMD EPYC)."]}}